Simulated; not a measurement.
{"formula": "Sc6C2O2N", "space_group": "C2/m", "property": "plasma frequency and Fermi velocity", "method": {"name": "r²SCAN", "program": "The DFT code and BoltzTraP2 26.3.1", "known_error": "In our tests on 28 metals, its plasma frequencies missed the measured ones by 13% in the median and were mostly too high, most of all in the magnets Fe and FeSn, at 1.7 and 2.6 times the measured."}, "notes": ["BoltzTraP2 interpolated the bands from 424 irreducible k-points. The sums over the Fermi surface are at 300 K, without spin–orbit coupling. The plasma frequency is Drude's, unscreened. All electrons are taken to have one mean free path λ, which isn't calculated. Correlations that make electrons heavier are left out."], "values": {"plasma_frequency_eV": 2.84, "rms_fermi_velocity_1e5_m_per_s": 4.23, "resistivity_times_mean_free_path_1e-16_ohm_m2": 26.9, "lowest_plasma_frequency_eV": 2.61, "highest_plasma_frequency_eV": 3.02, "resistivity_times_mean_free_path_along_best_axis_1e-16_ohm_m2": 23.6, "resistivity_times_mean_free_path_along_worst_axis_1e-16_ohm_m2": 31.8}, "structure": {"cell": {"a": 5.62, "b": 9.694, "c": 5.57, "beta": 109.65}, "sites": [["Sc", "4i", 0.2426, 0, 0.7683], ["Sc", "8j", 0.2417, 0.1717, 0.2404], ["C", "4g", 0, 0.3335, 0], ["O", "4h", 0, 0.1663, 0.5], ["N", "2a", 0, 0, 0]], "relaxed_in": "r²SCAN", "starting_structure": "a calculated one from the Alexandria database"}, "ground_state": {"method": "r²SCAN", "program": "dft", "energy_above_hull_meV_per_atom": 1, "magnetic_order": "none"}, "notes_on_the_results": {"notes": ["The plasma frequency is 3.02 eV at 5° from the normal to the bc plane, 2.87 along b and 2.61 at 5° from c, with a root mean square of 2.84. On their own k-mesh, these sums have 0.22 states per eV and atom at the Fermi level.", "The resistivity times λ is 23.6 × 10⁻¹⁶ Ω m² at 10° from the normal to the bc plane, 26.7 along b and 31.8 at 10° from c, with a harmonic mean of 26.9."]}, "run_times": {"this_property": ["r²SCAN single point with band energies, 3 runs (11 atoms, 288 k-points): from 10 s (bands at 159 k-points) to 16 s (bands at 424 k-points) on 16 vCPUs (AMD EPYC), summing to 39 s.", "BoltzTraP2, band interpolation and Boltzmann transport, 2 runs (11 atoms, 3 bands): 2 s (159 irreducible k-points) and 3 s (424 irreducible k-points) on 4 vCPUs (Intel Xeon).", "Together these used 11 vCPU-minutes."]}}